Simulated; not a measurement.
{"formula": "Eu2BrClF2", "space_group": "P4mm", "property": "magnetic ground state among collinear orders", "method": {"name": "r²SCAN", "program": "dft", "known_error": "On compounds whose moments are Eu's in our tests, it told rightly whether a magnet has a net moment or is an antiferromagnet in 40 of 65, gave a net moment to 25 of the 51 antiferromagnets, and gave moments to all 6 that have no magnetic order. Its competing phases and elements may have used any of our builds. Put on one zero, their energies agreed within 0.13 meV per atom in nine of ten, but about one magnetic run in fifty ended in another state."}, "notes": ["The moments are spins alone, and a site's is that within a sphere whose radius is about 0.4 of its atom's shortest bond.", "A label such as Eu1 counts that element's sites, in the structure's order.", "r²SCAN can make the volume of a compound of divalent Eu 5% too small.", "r²SCAN puts europium's filled 4f states too high, so the real gap may be much wider than r²SCAN's."], "caution": "Some of these results are doubtful; see the notes after them.", "values": {"magnetic_order": "ferromagnetic", "kind_of_order_is_decided_in_this_method": false, "net_moment_μB_per_formula_unit": 14.0, "magnetisation_T": 1.32, "site_moments_μB": {"Eu1": 6.78, "Eu2": 6.77}, "list_of_orders": [{"order": "spins opposed in all of the Eu1–Eu2 pairs at 4.07 Å, none of the Eu1–Eu1 pairs at 4.13 Å, none at 5.84 Å, none of the Eu2–Eu2 pairs at 5.84 Å and all of the Eu1–Eu1 pairs at 7.24 Å", "energy_meV_per_magnetic_atom": -0.1}, {"order": "parallel spins", "energy_meV_per_magnetic_atom": 0}, {"order": "spins opposed in half of the Eu1–Eu2 pairs at 4.07 Å, none of the Eu1–Eu1 pairs at 4.13 Å, none at 5.84 Å, none of the Eu2–Eu2 pairs at 5.84 Å and none of the Eu1–Eu1 pairs at 7.24 Å", "energy_meV_per_magnetic_atom": 0.4}, {"order": "spins opposed in half of the Eu1–Eu2 pairs at 4.07 Å, half of the Eu1–Eu1 pairs at 4.13 Å, all at 5.84 Å, all of the Eu2–Eu2 pairs at 5.84 Å and all of the Eu1–Eu1 pairs at 7.24 Å", "energy_meV_per_magnetic_atom": 1.3}]}, "structure": {"cell": {"a": 4.127, "c": 7.238}, "sites": [["Eu", "1a", 0, 0, 0], ["Eu", "1b", 0.5, 0.5, 0.3911], ["Br", "1a", 0, 0, 0.5595], ["Cl", "1b", 0.5, 0.5, 0.857], ["F", "2c", 0.5, 0, 0.1982]], "relaxed_in": "r²SCAN", "starting_structure": "a calculated one, made by putting other elements into a structure from the Materials Project or the Crystallography Open Database and relaxing it with the learned potential PET-OMat"}, "ground_state": {"method": "r²SCAN", "program": "dft", "energy_above_hull_meV_per_atom": 6}, "notes_on_the_results": {"notes": ["By their coarse meshes of k-points, the list's energies can be several meV off.", "The magnetic order is undecided, since the lowest states are too close to rank with confidence. One of them has opposed spins and no net moment, and the values are for another. The pairs that Br or Cl bridges at over 140° are Eu–Cl–Eu at 5.84 Å (141°) and 7.24 Å (180°); and Eu–Br–Eu at 7.24 Å (180°).", "No state is clearly lower than this one, of those found from ten collinear starts. The list's distances and energies, per Eu, are from rougher runs with fewer k-points, on the structure relaxed from parallel spins. With the full k-points, and relaxed only where that promised a gain, the best other state lies 0.1 meV per Eu lower. That is so slight that parallel spins are shown by convention. The gap depends on the order: in r²SCAN and on the same k-points, another state, with opposed spins and no net moment, has a gap that is 0.15 eV wider. The list leaves out further states, from +0.5 up."]}}